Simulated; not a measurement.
{"formula": "CuSCN", "space_group": "Pbca", "property": "an insulator's band gap by Slater's half-occupation idea, a semilocal stand-in for GW", "method": {"name": "the DFT-1/2 method, starting from the crystal as relaxed in r²SCAN", "program": "VASP 6.6.1; Quantum ESPRESSO 7.5 for the free atoms' tabulated potentials", "run_in": "PBEsol-1/2", "in_general": "Ferreira, Marques and Teles's method (2008) adds to PBEsol the change in an atom's potential on losing half an electron, cut off to give the widest gap. It is self-consistent, without spin–orbit coupling. Against Tran and Blaha's measured gaps (2017), ours average 0.3 eV too wide for 32 semiconductors (at worst 1.0), and too narrow for five wide-gap oxides (0.5), seven wide-gap halides (1.0), and copper(I) oxide and halides (0.9). Quantum ESPRESSO's atomic code gives that change in the potential, and VASP the levels. Our own scripts trim the change, add it to the PAW data, choose the shells and radii, and find the band edges.", "caveats": ["The compounds of copper(I) that we compared with measurement have much Cu d at the top too. On average the gaps of three halides and an oxide came out 0.9 eV too narrow, and those of six chalcopyrites with S, Se or Te 0.3 eV.", "Its base functional and its rule for d shells were kept here partly because the alternatives overshot measured gaps further, and this crystal may have been among those compared."]}, "structure": {"cell": {"a": 6.581, "b": 10.969, "c": 7.146}, "sites": [["Cu", "8c", 0.1411, 0.1858, 0.1534], ["C", "8c", 0.1379, 0.5755, 0.7956], ["N", "8c", 0.1186, 0.0221, 0.2336], ["S", "8c", 0.1698, 0.7149, 0.8814]], "relaxed_in": "r²SCAN", "starting_structure": "a calculated one from the Materials Project"}, "values": {"band_gap_in_PBEsol-1/2_in_eV": 3.41, "excess_of_the_least_direct_gap_over_the_band_gap_in_PBEsol-1/2_in_eV": 0.06}, "notes_on_the_results": {"notes": ["Band gap in PBEsol-1/2, by VASP, on the structure that r²SCAN gave: 3.41 eV, indirect, from Γ to a point near k = (0, 0.5, 0.41). The least direct gap is 3.47 eV, at Γ. Here k is in the reciprocal axes of the conventional cell.", "In plain PBEsol, the valence top's projection on the atoms' orbitals is 61% Cu d, 27% S p and 10% N p. Half an electron was taken from each of Cu 3d and S 3p.", "The radii were scanned on a coarser k-mesh, where plain PBEsol gives a gap of 2.33 eV. Each shell was scanned with the other kept shells corrected. With Cu 3d's potential cut off at 1.06, 1.24 and 1.46 Å, the gap is 3.37, 3.41 and 3.37 eV, against 2.60 without it, so 1.25 Å was taken, at the peak of a curve through those. With S 3p's potential cut off at 1.29, 1.50 and 1.76 Å, the gap is 3.30, 3.41 and 3.33 eV, against 2.89 without it, so 1.53 Å was taken, at the peak of a curve through those.", "With the correction, the projection is 53% Cu d, 31% S p and 13% N p at the valence top, and 29% C p, 24% N p and 13% S d at the conduction bottom. The compounds of copper(I) that we compared with measurement have much Cu d at the top too. On average the gaps of three halides and an oxide came out 0.9 eV too narrow, and those of six chalcopyrites with S, Se or Te 0.3 eV.", "Band gap in r²SCAN itself, by our DFT code in the ground state: 2.59 eV, indirect, from Γ to a point near k = (0, 0.5, 0.41)."]}, "run_times": {"this_calculation": ["VASP, PBEsol-1/2 ground state and band-edge search, with the coarser runs that choose the correction (32 atoms, 24 k-points): 33 min on 16 vCPUs (Intel Xeon)."]}}